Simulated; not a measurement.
{"title": "CH₃* → CH₃(g), at a surface As atom on AlAs(001)-c(4×4)β", "sort": "desorption of a radical", "process": "epitaxy on AlAs from the vapour, or its doping, pretreatment or contamination", "equation": "CH₃* → CH₃(g)", "surface": "AlAs(001)-c(4×4)β: blocks of three As dimers on a whole layer of As. It is clean but for the reacting site. The site is the two atoms of one dimer (As and As), of which the first bears CH₃ and the second nothing. The step takes place at the first of those two atoms. That dimer is the middle one of its block. In the equation, * marks a group on the surface.", "series": [{"series": "desorption of a radical, as the crystal changes (reaction: CH₃* → CH₃(g); face: (001)-c(4×4)β; cover of the other sites: none; other atom's group: nothing; at a surface As atom)", "what_changes": "the crystal", "here": "AlAs"}, {"series": "desorption of a radical, as the face changes (reaction: CH₃* → CH₃(g); crystal: AlAs; cover of the other sites: none; other atom's group: nothing)", "what_changes": "the face", "here": "(001)-c(4×4)β, at a surface As atom"}, {"series": "desorption of a radical, as the reaction changes (crystal: AlAs; face: (001)-c(4×4)β; cover of the other sites: none; other atom's group: nothing; at a surface As atom)", "what_changes": "the reaction", "here": "CH₃* → CH₃(g)"}], "method": {"slab": "The slab has 8 atomic layers, and was built at the bulk's r²SCAN+rVV10 lattice constants. Its lowest two layers are held, as is the underside's ending of H on three dangling bonds in four. The top's reconstruction and cover were chosen, and weren't tested against others. For this record DFT relaxed all but the 28 held atoms of the slab's 78 (Al₂₄As₃₈CH₁₅), in a periodic cell of 11.33 by 11.33 Å at 90° (1.28 nm²) that is 25 Å high.", "dft": "Plane-wave PAW DFT in our DFT code, with a cutoff of 510 eV (around which the plane waves fade out), a 2×2 mesh of k-points shifted from Γ by 0.5 and 0.5 of a step, Gaussian smearing of 0.02 eV and a dipole correction. Each gas is one molecule in a box, at the same cutoff. Structures were converged on r²SCAN+rVV10's own forces, to 0.03 eV/Å unless a doubt says otherwise, by our optimiser, in which a learned potential only chooses the next point. Each energy is then a single point with a search for lower electronic states, magnetic ones included. The values in HSE06-D3(BJ), rev-vdW-DF2, RPBE and ωB97M-V are such single points on r²SCAN+rVV10's structures, and not those methods' own minima or saddles. RPBE has no dispersion term, so can put a state that dispersion binds, as it does a large adsorbed molecule, far too high.", "search": "Where a state's sites or forms were searched, that was done with the potential PET-MAD (PET-MAD-S 1.6, learned from r²SCAN without spin), with D3(BJ) added. DFT relaxed the lowest few, and its lowest is given, passing over any that were seen to have split or swapped atoms. A lower form may exist."}, "known_errors": ["Too few measurements were found to check this sort of step. Against the measured barrier to methyl's desorption from GaAs(001), whose face and coverage needn't be ours, r²SCAN+rVV10 was 0.37 eV too low (19% of its size). On the same structures the error was 0.26 eV (13%) in HSE06-D3(BJ), 0.36 eV (18%) in rev-vdW-DF2, 0.74 eV (38%) in RPBE.", "On our structures, mostly of non-metals, VASP's single points repeated 133 of r²SCAN+rVV10's barriers to 0.008 eV on average (1% of their mean size), and 159 reaction energies to 0.012 eV (1%). A finer k-mesh moved such values by under 0.01 eV on average (under 1%), and by 0.17 eV at most.", "Energies are electronic ones, extrapolated to no smearing, with no zero-point, thermal or entropy terms and no spin–orbit coupling. They hold for this slab and coverage, and the slab's size wasn't varied for this case."], "values": [{"quantity": "desorption energy", "definition": "The energy that it takes to break the As–C bond and carry the radical to the gas, with the surface relaxed before and after. No path between the two was calculated.", "eV": {"r²SCAN+rVV10": 1.2, "HSE06-D3(BJ)": 1.29, "rev-vdW-DF2": 1.38, "RPBE": 0.95}, "agreement": "The slab's 3 methods with dispersion agree on the sign, and span 0.18 eV, or 15% of r²SCAN+rVV10's value. RPBE, without dispersion, has the same sign as r²SCAN+rVV10."}], "notes": ["In HSE06-D3(BJ) the total moment of the state “the surface before” doesn't fit the number of electrons, since levels are partly filled over the k-points. A state with a gap may lie lower in that method."], "states": {"about": "All of these are r²SCAN+rVV10's, unless a key names another method. An atom's number is its place in the cell, and a bonded neighbour is any atom within about 1.3 times the sum of the covalent radii, which at a saddle can be a mere contact. Bader's charges are left out where their basins were doubtful, and on a slab with covalent bonds between like atoms, where their signs can mislead. Löwdin's are on another scale, and are too positive by the electrons that their orbitals miss, as their mean shows. Atoms' moments are Hirshfeld's. A slab's gap and edges are those of the whole thin slab at its k-points, surface states and underside included, so they aren't the material's own. Those points omit Γ, so they can overstate even the slab's gap, and serve only to compare states. Where a molecule has no bound empty level, its LUMO is a state of its box. The dipole is the whole cell's, and is positive where its positive end is on top.", "each": [{"state": "the surface before", "formula": "Al₂₄As₃₈CH₁₅", "forms_relaxed_by_dft": 2, "bonded_neighbours_Å": {"As4": "C75 1.96, As10 2.53, As11 2.53, As6 2.56", "C75": "H78 1.09, H77 1.09, H76 1.09, As4 1.96"}, "loewdin_charges_e": {"As4": 0.41, "C75": -0.62, "mean of all atoms": 0.03}, "gap_eV": {"r²SCAN+rVV10": 0.0, "HSE06-D3(BJ)": 0.0}, "dipole_e_Å": -0.1, "positions_Å": "As4 6.31 6.31 16.33; As6 8.10 8.10 16.76; As10 7.36 4.21 15.38; As11 4.21 7.36 15.39; C75 5.84 5.84 18.17; H76 5.07 5.07 18.11; H77 6.72 5.46 18.67; H78 5.46 6.72 18.67"}, {"state": "the surface after", "formula": "Al₂₄As₃₈H₁₂", "forms_relaxed_by_dft": 2, "bonded_neighbours_Å": {"As4": "As10 2.50, As11 2.50, As6 2.57"}, "loewdin_charges_e": {"As4": 0.09, "mean of all atoms": 0.03}, "gap_eV": {"r²SCAN+rVV10": 1.21, "HSE06-D3(BJ)": 1.67}, "band_edges_from_the_vacuum_eV": {"r²SCAN+rVV10": {"highest_filled": -5.33, "lowest_empty": -4.12}, "HSE06-D3(BJ)": {"highest_filled": -5.56, "lowest_empty": -3.9}}, "dipole_e_Å": -0.38, "positions_Å": "As4 6.21 6.21 16.71; As6 8.03 8.03 16.72; As10 7.19 4.41 15.28; As11 4.41 7.19 15.28"}, {"state": "CH₃ in the gas", "formula": "CH₃", "bonded_neighbours_Å": {"C1": "H4 1.08, H3 1.08, H2 1.08"}, "loewdin_charges_e": {"C1": -0.48, "mean of all atoms": 0.04}, "moments_muB": {"molecule": 1.0, "C1": 0.82}, "homo_lumo_gap_eV": {"r²SCAN+rVV10": 3.84, "HSE06-D3(BJ)": 4.4}}]}, "run_times": ["relaxations with the learned potential PET-MAD and D3(BJ), 2 runs (74 to 78 atoms): 19 to 26 s each on 8 vCPUs (AMD EPYC).", "r²SCAN+rVV10 relaxation in our DFT code, with the learned potential PET-MAD choosing the steps, 4 runs (74 to 78 atoms): 44 to 663 s each on 16 vCPUs (AMD EPYC, Intel Xeon).", "r²SCAN+rVV10 single point in our DFT code, with a search for lower electronic states, 4 runs (74 to 78 atoms): 86 to 271 s each on 16 vCPUs (AMD EPYC, Intel Xeon).", "rev-vdW-DF2 single point in our DFT code, with a search for lower electronic states, 2 runs (74 to 78 atoms): 75 to 295 s each on 16 vCPUs (AMD EPYC, Intel Xeon).", "RPBE single point in our DFT code, with a search for lower electronic states, 2 runs (74 to 78 atoms): 42 to 152 s each on 16 vCPUs (AMD EPYC, AMD EPYC 9755).", "HSE06-D3(BJ) single point in our DFT code, with a search for lower electronic states (78 atoms): 1,363 s on 16 vCPUs (Intel Xeon).", "HSE06-D3(BJ) single point in our DFT code, with a search for lower electronic states (74 atoms): 24 s on one H100.", "ωB97M-V single point in our DFT code, with a search for lower electronic states (74 atoms): 43 s on one H200.", "r²SCAN+rVV10 relaxation of a molecule in our DFT code, with the learned potential PET-MAD choosing the steps (4 atoms): 38 s on 8 vCPUs (AMD EPYC).", "r²SCAN+rVV10 single point of a molecule in our DFT code, with a search for lower electronic states (4 atoms): 19 s on 8 vCPUs (AMD EPYC).", "rev-vdW-DF2 single point of a molecule in our DFT code, with a search for lower electronic states (4 atoms): 12 s on 8 vCPUs (AMD EPYC).", "RPBE single point of a molecule in our DFT code, with a search for lower electronic states (4 atoms): 8 s on 8 vCPUs (AMD EPYC).", "HSE06-D3(BJ) single point of a molecule in our DFT code, with a search for lower electronic states (4 atoms): 12 s on 8 vCPUs (AMD EPYC).", "ωB97M-V single point of a molecule in our DFT code, with a search for lower electronic states (4 atoms): 27 s on 8 vCPUs (AMD EPYC)."]}